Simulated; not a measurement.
{"formula": "LaY2ScS4", "space_group": "P2/m", "property": "optical response and colour of a metal", "method": {"name": "r²SCAN", "program": "dft", "known_error": "In our tests on 21 metals, its reflectance near 633 nm missed the measured one by 4 percentage points in the median, but by 19 to 28 in copper, TiN and AuAl₂, and in an earlier test by 38 in VN."}, "notes": ["The spectrum is that of independent particles, without local fields or spin–orbit coupling. The free electrons' damping isn't calculated, but taken as 0.1 eV. The transitions between bands are smeared by 0.1 eV, and their lifetimes, which would smooth peaks and dips, are left out.", "A reflectance is a flat surface's at normal incidence, and the colour is that of its mirror reflection in daylight. They and ε are means over polarisations. The film is free-standing and has that mean ε, and the sunlight is AM1.5G. The sphere is far smaller than the wavelength, and a value for a range is a mean over photon energy.", "r²SCAN misplaces the f levels of La, so the transitions from or to them are unreliable.", "The lowest plasmon is taken as the first energy at which ε₁ rises through zero with an ε₂ under 2, or under 5 if that zero is sharp. The strongest peak of energy loss can lie far higher."], "structure": {"cell": {"a": 6.79, "b": 3.911, "c": 6.845, "beta": 109.1}, "sites": [["La", "1a", 0, 0, 0], ["Y", "1e", 0.5, 0.5, 0], ["Y", "1g", 0.5, 0, 0.5], ["Sc", "1f", 0, 0.5, 0.5], ["S", "2m", 0.2459, 0, 0.7333], ["S", "2n", 0.2581, 0.5, 0.2687]], "relaxed_in": "r²SCAN", "starting_structure": "a calculated one from the Alexandria database"}, "values": {"unscreened_plasma_energy_of_free_electrons_eV": 5.76, "least_unscreened_plasma_energy_over_polarisations_eV": 5.6, "polarisation_of_plasmon_and_onset": "none, as they are those of the mean ε", "lowest_plasmon_eV": 2.89, "interband_onset_eV": null, "width_of_clear_window_above_plasmon_eV": 0.0, "reflectance_percent": {"450 nm": 26, "550 nm": 53, "633 nm": 76, "650 nm": 78}, "permittivity_at_633_nm": {"ε1": -5.2, "ε2": 2.2}, "interband_ε2": {"0.5 eV": 16, "0.75 eV": 4.9, "1 eV": 3.0, "1.25 eV": 2.4, "1.5 eV": 2.2, "2 eV": 1.7, "3 eV": 1.6, "5 eV": 4.4}, "plasmonic_quality_−ε1/ε2_at_633_nm": 2.4, "colour_CIELAB": {"L*": 79, "a*": 8, "b*": 34, "C*": 35}, "sunlight_absorbed_by_an_opaque_piece_percent": 30, "daylight_through_a_10_nm_film_percent": 76, "width_of_hyperbolic_range_eV": 0.0, "absorption_of_a_small_sphere_in_water_um2_per_um3": {"400 to 700 nm": 57, "700 to 1350 nm": 4.8}, "mean_interband_ε2_from_800_to_2500_nm": 4.3}, "ground_state": {"method": "r²SCAN", "program": "dft", "energy_above_hull_meV_per_atom": 61, "magnetic_order": "none"}, "notes_on_the_results": {"notes": ["The free electrons' plasma energy is 5.76 eV (6.0 nearly perpendicular to the ab plane, 5.6 along b and 5.6 at 5° from a). With the transitions between bands, the lowest plasmon lies at 2.89 eV, where the mean ε₁ rises through zero and ε₂, with the free electrons' part, is 1.9.", "Up to 8 eV, the mean ε₂ of the transitions between bands has a local peak of 2.2 at 2.5 eV. It is already over 1 at 0.3 eV, the lowest energy that is looked at, so no onset is given. But it falls under 1 higher up. Counting only energies below 5 eV, it stays there longest from 3.44 eV, and that stretch ends at 4.08 eV. It is over 1 at the plasmon, so no clear window, in which it would stay under 1, opens there.", "At 633 nm, depending on the polarisation, the reflectance runs from 73 to 78%, a contrast of 6 points by the unrounded values.", "Between 0.5 and 5 eV, a small sphere of it in water absorbs with its most prominent peak at 2.12 eV, where its cross-section for each volume is 106 μm² per μm³ and ε is −3.5 + 1.9i for the polarisation that absorbs most. The sphere's plasmon needs ε₁ near −3.5 and a small ε₂.", "From 7.57 eV to 7.87 eV, ε₁ is negative for one polarisation and positive for another, and that is the widest of several such stretches. But to count as hyperbolic it has to be larger in size than ε₂ in both, and no such range is 0.05 eV wide. Within that stretch it comes nearest at 7.72 eV, where ε is −0.21 + 7.0i at 8° from a and 1.1 + 7.2i nearly perpendicular to the ab plane."]}, "run_times": {"this_property": ["r²SCAN single point with independent-particle optics (8 atoms, 336 k-points, 84-point k-mesh for the optics, 113 bands, k·p interpolation between the k-points): 96 s on 4 vCPUs (AMD EPYC)."]}}